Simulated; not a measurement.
{"formula": "PdInTaO6", "space_group": "P4_2nm", "property": "lattice thermal conductivity", "of": {"temperature_K": 600}, "method": {"name": "the phonons' Boltzmann equation with three-phonon, four-phonon and isotope scattering, and wave-like tunnelling between branches, on forces from r²SCAN", "program": "The DFT code, phono3py 4.13 and FourPhonon 1.3, with our own scripts for the force constants", "known_error": "In our test of r²SCAN near 300 K on 44 crystals that are bonded in three dimensions, it lay typically 13% above single crystals' measured values and 50% above polycrystals', and one in ten was off by a factor of 2."}, "notes": ["The crystal is taken as perfectly ordered, and any mixing of its elements on one kind of site, as in a solid solution, would usually lower the conductivity, and greatly if their masses differ widely.", "The conductivity is a mean over directions, for the perfect lattice as it is at 0 K, whether or not that survives to this temperature.", "The force constants were fitted to the forces in 78 randomly displaced supercells, with Born charges found by perturbation theory with r²SCAN.", "The strongest bonds set the cubic forces' share, which says little of a loosely held atom.", "The carriers' medians are weighted by the heat that each mode carries, and that of the free path needn't be the product of the other two. These medians follow whichever modes still carry the heat, so more scattering can raise them.", "Branches are counted from the lowest at each wavevector.", "The phonons' mesh has 405 wavevectors, and a listed mode's share of the heat is that of all its equivalent wavevectors together. The modes nearest Γ also stand for the longer waves that the mesh misses, so their shares, and those of the lowest frequencies, depend on the mesh.", "Tunnelling between branches is in the conductivity, and is left out of the shares of the heat and of the medians.", "Wavevectors q are in the reciprocal axes of the conventional cell.", "The values leave out spin–orbit coupling.", "The remaining notes are on the crystal's structure and ground state.", "The gap of an oxide of Zn, Cd, In or tetravalent Sn in r²SCAN is often half the real one."], "values": {"conductivity_W_per_m_K": 7.3, "conductivity_by_axis_W_per_m_K": {"a": 7.2, "b": 7.2, "c": 7.6}, "isotopically_pure_conductivity_W_per_m_K": 7.4, "conductivity_in_100_nm_grains_W_per_m_K": 4.9, "conductivity_by_axis_within_one_100_nm_grain_W_per_m_K": {"a": 5.1, "b": 5.1, "c": 4.5}, "frequency_below_which_heat_is_carried_in_100_nm_grains_cm-1": {"50%": 84, "90%": 208}, "percent_of_heat_by_the_lowest_three_branches_in_100_nm_grains": 57, "lattice_thermal_diffusivity_mm2_per_s": 2.3, "isochoric_heat_capacity_MJ_per_m3_K": 3.25, "heat_carriers": {"median_free_path_nm": 37, "median_speed_km_per_s": 3.2, "median_lifetime_ps": 11, "percent_of_heat_capacity_that_carries_half_the_heat": 0.69}, "frequency_below_which_heat_is_carried_cm-1": {"50%": 68, "90%": 175}, "percent_of_heat_by_frequency_cm-1": {"0 to 25": 6, "25 to 50": 22, "50 to 75": 30, "75 to 100": 16, "100 to 125": 9, "125 to 150": 5, "150 to 175": 2, "175 to 200": 3, "200 to 225": 2, "225 to 250": 1, "over 250": 4}, "percent_of_heat_by_branch": {"1": 31, "2": 19, "3": 20, "4": 6, "5": 7, "6": 1, "7 to 54": 17}, "modes_that_carry_the_most_heat": [{"branch": 1, "at": "q = (1/9, 0, 0)", "equivalent_wavevectors": 4, "frequency_cm-1": 26, "speed_km_per_s": 3.3, "lifetime_ps": 100, "percent_of_heat": 6.0}, {"branch": 3, "at": "q = (1/9, 0, 1/5)", "equivalent_wavevectors": 8, "frequency_cm-1": 68, "speed_km_per_s": 6.4, "lifetime_ps": 15, "percent_of_heat": 5.5}, {"branch": 3, "at": "q = (0, 0, 1/5)", "equivalent_wavevectors": 2, "frequency_cm-1": 51, "speed_km_per_s": 7.2, "lifetime_ps": 40, "percent_of_heat": 5.0}, {"branch": 3, "at": "q = (1/9, 0, 0)", "equivalent_wavevectors": 4, "frequency_cm-1": 45, "speed_km_per_s": 5.6, "lifetime_ps": 19, "percent_of_heat": 3.2}, {"branch": 1, "at": "q = (1/9, 0, 1/5)", "equivalent_wavevectors": 8, "frequency_cm-1": 34, "speed_km_per_s": 3.1, "lifetime_ps": 37, "percent_of_heat": 3.2}, {"branch": 1, "at": "q = (0, 0, 1/5)", "equivalent_wavevectors": 2, "frequency_cm-1": 23, "speed_km_per_s": 3.2, "lifetime_ps": 97, "percent_of_heat": 2.4}, {"branch": 2, "at": "q = (0, 0, 1/5)", "equivalent_wavevectors": 2, "frequency_cm-1": 23, "speed_km_per_s": 3.2, "lifetime_ps": 97, "percent_of_heat": 2.4}, {"branch": 2, "at": "q = (1/9, 1/9, 0)", "equivalent_wavevectors": 4, "frequency_cm-1": 37, "speed_km_per_s": 3.1, "lifetime_ps": 49, "percent_of_heat": 2.3}], "heat_capacity_weighted_anharmonic_linewidth_percent_of_frequency": 2.6, "cubic_forces_at_classical_thermal_displacements_percent_of_harmonic": 20, "four_phonon_percent_of_heat_carrying_phonons_scattering": 8, "tunnelling_percent_of_conductivity": 8}, "structure": {"cell": {"a": 4.725, "c": 9.458}, "sites": [["Pd", "2a", 0, 0, 0], ["In", "2a", 0, 0, 0.3325], ["Ta", "2a", 0, 0, 0.6628], ["O", "4c", 0.182, 0.182, 0.8305], ["O", "4c", 0.2001, 0.2001, 0.1575], ["O", "4c", 0.2031, 0.2031, 0.5123]], "relaxed_in": "r²SCAN", "starting_structure": "a calculated one from the Alexandria database"}, "ground_state": {"method": "r²SCAN", "program": "dft", "energy_above_hull_meV_per_atom": 87, "magnetic_order": "none"}, "notes_on_the_results": {"notes": ["The conductivity would be 8% higher without four-phonon scattering, and unchanged in the relaxation-time approximation.", "Our own correction for the longest sound waves, which phono3py's mesh samples poorly, gives 14% of the conductivity.", "The grains' walls are taken to scatter every phonon. The conductivity in grains includes 0.59 W/(m K) of tunnelling, which was calculated again with the walls' scattering added to the modes' widths. The values by axis within one grain include tunnelling.", "Tunnelling isn't calculated again for the mean values without four-phonon scattering and with one isotope of each element, but is held at 0.58 W/(m K).", "By the fitted force constants, the lowest optical mode at Γ is 77 cm⁻¹, moving the atoms mostly perpendicular to c, with 59% of its kinetic energy on Ta and 34% on In; and the lowest mode of the waves that double the cell, at Z, is 52 cm⁻¹, moving the atoms mostly perpendicular to c, with 39% of its kinetic energy on Ta, 32% on In, 15% on Pd and 14% on O. A mode can be low because its atoms are heavy, so these shares needn't show which atom is held most loosely.", "A separate calculation of its harmonic spectrum, by frozen waves, found no imaginary mode at its own wavevectors."]}, "run_times": {"this_property": ["Drawing of randomly displaced supercells: 2 s on 4 vCPUs (Intel Xeon).", "r²SCAN single point, 82 runs: from 7 s (54 atoms, 12 k-points) to 94 s (90 atoms, 3×3×3 k-mesh) on 16 vCPUs, summing to 25 min.", "r²SCAN DFPT permittivity and Born charges with their ground state (18 atoms, 100 k-points, further k-points of its own for the field's response): 58 s on 16 vCPUs (Intel Xeon).", "phono3py and FourPhonon, phonon Boltzmann transport with three-phonon scattering and randomly sampled four-phonon processes, after a fit of force constants to given forces (18 atoms, 405 three-phonon q-points): 3.2 min on 16 vCPUs (AMD EPYC).", "Together these used 7.8 vCPU-hours."]}}